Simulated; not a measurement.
{"material": "Ba₀.₅Ca₀.₅SnO₃/AgNbO₃ on Ba₀.₅Ca₀.₅SnO₃(001)", "family": "junctions of perovskite oxides", "design": {"substrate": "Ba0.5Ca0.5SnO3", "face": "001", "first": "Ba0.5Ca0.5SnO3", "second": "AgNbO3"}, "junction": "Ba₀.₅Ca₀.₅SnO₃/AgNbO₃ on Ba₀.₅Ca₀.₅SnO₃(001)", "structure": "perovskite", "substrate": "Ba₀.₅Ca₀.₅SnO₃", "face": "(001)", "method": {"program": "dft", "version": "0.2.0 for most permittivities and relaxations of superlattices", "settings": "PAW at 520 eV. Each layer is relaxed in r²SCAN as a strained bulk crystal. Its band edges are those of a dielectric-dependent hybrid, which is PBE0 with its share of exact exchange set once to the inverse of the layer's electronic permittivity in r²SCAN. r²SCAN adds the shifts from a finer k-mesh and from spin–orbit coupling. The potentials at the atoms of an r²SCAN superlattice line up the two layers, whose middles are held while the interfaces relax, and the barriers are the mean of its two interfaces'."}, "check_against_measurements": {"summary": "The barrier for holes was compared with five measured junctions (Schafranek et al., 2011; Treske et al., 2015; Baniecki et al., 2017; Kim et al., 2019; Hoffmann et al., 2026), which are too few for a verdict. Two of the five are photoemission values that their authors think 0.3 and 0.4 eV too small, and two more junctions were left out since laboratories disagree. Its mean error was 0.58 eV in a value, more than the measured values' mean size of 0.34 eV, and 0.43 eV in a change between two junctions, which beats predicting no change (0.73 eV) only through one of the five. Two barriers calculated as 1.1 eV were measured as 0.16 and 0.30 eV, and one calculated as −0.54 eV as 0.15 eV. HSE06, which hadn't been chosen beforehand, did better on the same five, with 0.37 eV in a value and 0.16 eV in a change. The barrier for electrons did worse than predicting no change, with a mean error of 1.2 eV on six junctions, whose values were derived from valence offsets and gaps, or from tunnelling fits that their authors call underestimates (Kim et al., 2017 and 2019; Cho et al., 2021). Alloys and the gaps are unchecked.", "properties": {"barrier for holes": {"bar": "missed, with too few cases, an error in a change of 0.43 eV, against a bar of 0.35 and 0.73 for predicting no change, and an error in a value of 0.58 eV, against a bar of 0.17", "least_change_taken_as_resolved": "0.75 eV"}}, "failed": {"barrier for electrons": "an error in a change of 0.83 eV, against a bar of 0.13 and 0.27 for predicting no change"}}, "warnings": "An alloy is one small ordered cell, the interfaces are undoped, and the atoms don't vibrate. Whether a layer could be grown, or would relax its strain, separate or take another structure, is untested. Each bulk layer keeps a centre of inversion, so a ferroelectric is calculated unpolarised. The superlattice's free planes can polarise. In five junctions with a titanate, barring their moves in the plane changed the r²SCAN line-up by up to 0.05 eV. Relaxed in the DFT code's r²SCAN, eleven alloys' lattice constants lay from 0.1% below to 0.8% above the interpolated ones, so an alloy's strains can be out by that much. Two B cations in equal amounts are in rock-salt order, whose gap may be far from a random alloy's. The layers share an AO plane at one interface and a BO₂ plane at the other, and the barriers are the mean of the two. Those planes leave no charge even where the cations' valences differ, so any electron gas is left out.", "definitions": "The barrier for electrons is the second layer's conduction edge less the first's, and that for holes is the first's valence edge less the second's. Of the four methods, the last is the result, and the only one that the check against measurements speaks of. The substrate only sets the lattice in the plane. Strain is positive under tension, against a lattice that in an alloy is interpolated linearly between calculated ones.", "barriers_from_the_first_layer_into_the_second_eV": {"r²SCAN": {"electrons": -0.418, "holes": -0.547}, "HSE06": {"electrons": -0.317, "holes": -0.608}, "dielectric-dependent hybrid": {"electrons": -0.531, "holes": -1.183}, "that hybrid with spin–orbit coupling": {"electrons": -0.535, "holes": -1.266}}, "calculated_alignment": "straddling (type I)", "layers": [{"material": "Ba₀.₅Ca₀.₅SnO₃", "is_an_ordered_model_of_an_alloy": true, "strains_along_the_cell_vectors_in_the_plane_percent": [0.0, 0.0], "principal_strains_in_the_plane_percent": [0.0, 0.0], "strain_along_the_growth_percent": 0.81, "mean_bonds_A": {"Sn–O": 2.065}, "mean_B_O_B_angles_degrees": {"in the plane": 159.3, "across the plane": 157.4}, "electronic_permittivity_r2scan": 4.14, "share_of_exact_exchange": 0.241, "orbitals_of_the_edges_r2scan": {"valence": {"O 2p": 0.985, "Ba 5p": 0.012}, "conduction": {"O 2s": 0.235, "O 2p": 0.198, "Sn 5s": 0.473, "Ba 5s": 0.005, "Ba 6s": 0.048, "Ca 4s": 0.038}}, "gap_eV": {"r²SCAN": 2.462, "HSE06": 3.368, "dielectric-dependent hybrid": 4.002, "that hybrid with spin–orbit coupling": 4.005}, "structure_before_relaxing_A": {"symbols": ["O", "O", "O", "O", "O", "O", "O", "O", "O", "O", "O", "O", "Sn", "Sn", "Sn", "Sn", "Ba", "Ca", "Ba", "Ca"], "cell": [[5.717, 0.0, 0.0], [0.0, 5.717, 0.0], [0.0, 0.0, 8.086]], "positions": [[1.286325, 1.572175, -0.202126], [4.144825, 1.286325, 0.202126], [1.572175, 4.430675, -0.202126], [4.430675, 4.144825, 0.202126], [0.285883, 0.0, 2.0215], [2.572617, 2.8585, 2.0215], [1.286325, 1.572175, 4.245126], [4.144825, 1.286325, 3.840874], [1.572175, 4.430675, 4.245126], [4.430675, 4.144825, 3.840874], [-0.285883, 0.0, 6.0645], [3.144383, 2.8585, 6.0645], [0.0, 0.0, 0.0], [2.8585, 2.8585, 0.0], [0.0, 0.0, 4.043], [2.8585, 2.8585, 4.043], [2.8585, 0.0, 2.0215], [0.0, 2.8585, 2.0215], [2.8585, 0.0, 6.0645], [0.0, 2.8585, 6.0645]]}, "structure_after_relaxing_A": {"symbols": ["O", "O", "O", "O", "O", "O", "O", "O", "O", "O", "O", "O", "Sn", "Sn", "Sn", "Sn", "Ba", "Ca", "Ba", "Ca"], "cell": [[5.717, 0.0, 0.0], [0.0, 5.717, 0.0], [0.0, 0.0, 8.15131]], "positions": [[1.188573, 1.669909, 7.783559], [4.117809, 1.259318, 0.001447], [1.599191, 4.457682, 8.149864], [4.528427, 4.047091, 0.367752], [0.172769, 0.368871, 2.037828], [2.488313, 2.687357, 2.037828], [1.188573, 1.669909, 4.443407], [4.117809, 1.259318, 4.074209], [1.599191, 4.457682, 4.077102], [4.528427, 4.047091, 3.707904], [5.544231, -0.368871, 6.113483], [3.228687, 3.029643, 6.113483], [-0.0, 0.0, -0.0], [2.8585, 2.8585, -0.0], [-0.0, 0.0, 4.075655], [2.8585, 2.8585, 4.075655], [2.915567, -0.057681, 2.037828], [0.082565, 2.774778, 2.037828], [2.801433, 0.057681, 6.113483], [-0.082565, 2.942222, 6.113483]]}}, {"material": "AgNbO₃", "is_an_ordered_model_of_an_alloy": false, "strains_along_the_cell_vectors_in_the_plane_percent": [2.92, 2.92], "principal_strains_in_the_plane_percent": [2.92, 2.92], "strain_along_the_growth_percent": -1.45, "mean_bonds_A": {"Nb–O": 2.014}, "mean_B_O_B_angles_degrees": {"in the plane": 166.1, "across the plane": 158.2}, "electronic_permittivity_r2scan": 7.1, "share_of_exact_exchange": 0.141, "orbitals_of_the_edges_r2scan": {"valence": {"O 2p": 0.626, "Ag 4d": 0.374}, "conduction": {"Nb 4d": 0.999}}, "gap_eV": {"r²SCAN": 1.497, "HSE06": 2.443, "dielectric-dependent hybrid": 2.288, "that hybrid with spin–orbit coupling": 2.204}, "structure_before_relaxing_A": {"symbols": ["O", "O", "O", "O", "O", "O", "O", "O", "O", "O", "O", "O", "Nb", "Nb", "Nb", "Nb", "Ag", "Ag", "Ag", "Ag"], "cell": [[5.717, 0.0, 0.0], [0.0, 5.717, 0.0], [0.0, 0.0, 7.721666]], "positions": [[1.286325, 1.572175, -0.193041], [4.144825, 1.286325, 0.193041], [1.572175, 4.430675, -0.193041], [4.430675, 4.144825, 0.193041], [0.285852, 0.0, 1.930416], [2.572648, 2.8585, 1.930416], [1.286325, 1.572175, 4.053873], [4.144825, 1.286325, 3.667792], [1.572175, 4.430675, 4.053873], [4.430675, 4.144825, 3.667792], [-0.285852, 0.0, 5.791249], [3.144352, 2.8585, 5.791249], [0.0, 0.0, 0.0], [2.8585, 2.8585, 0.0], [0.0, 0.0, 3.860833], [2.8585, 2.8585, 3.860833], [2.8585, 0.0, 1.930416], [0.0, 2.8585, 1.930416], [2.8585, 0.0, 5.791249], [0.0, 2.8585, 5.791249]]}, "structure_after_relaxing_A": {"symbols": ["O", "O", "O", "O", "O", "O", "O", "O", "O", "O", "O", "O", "Nb", "Nb", "Nb", "Nb", "Ag", "Ag", "Ag", "Ag"], "cell": [[5.717, 0.0, 0.0], [0.0, 5.717, 0.0], [0.0, 0.0, 7.741878]], "positions": [[1.42646, 1.431757, 7.49578], [4.28496, 1.426743, 0.246098], [1.43204, 4.290257, 7.49578], [4.29054, 4.285243, 0.246098], [0.372445, 0.00084, 1.93547], [2.486055, 2.85934, 1.93547], [1.42646, 1.431757, 4.117037], [4.28496, 1.426743, 3.624841], [1.43204, 4.290257, 4.117037], [4.29054, 4.285243, 3.624841], [5.344555, -0.00084, 5.806409], [3.230945, 2.85766, 5.806409], [0.0, 0.0, 0.0], [2.8585, 2.8585, 0.0], [0.0, 0.0, 3.870939], [2.8585, 2.8585, 3.870939], [2.888024, -0.000804, 1.93547], [-0.029524, 2.857696, 1.93547], [2.828976, 0.000804, 5.806409], [0.029524, 2.859304, 5.806409]]}}], "superlattice": {"thicknesses_A": {"AgNbO₃": 21.3, "Ba₀.₅Ca₀.₅SnO₃": 26.5}, "atoms_held": [1, 3, 6, 8, 11, 14, 17, 20, 23, 26, 29, 31, 34, 36, 39, 42, 45, 48, 51, 53, 56, 59, 63, 66, 70, 73, 76, 79, 82, 85, 89, 92, 95, 98, 102, 105, 108, 111, 115, 118], "structure_before_relaxing_A": {"symbols": ["O", "O", "O", "O", "O", "O", "O", "O", "O", "O", "O", "O", "O", "O", "O", "O", "O", "O", "O", "O", "O", "O", "O", "O", "O", "O", "O", "O", "O", "O", "O", "O", "O", "Nb", "Nb", "Nb", "Nb", "Nb", "Nb", "Nb", "Nb", "Nb", "Nb", "Nb", "Ag", "Ag", "Ag", "Ag", "Ag", "Ag", "Ag", "Ag", "Ag", "Ag", "Ag", "O", "O", "O", "O", "O", "O", "O", "O", "O", "O", "O", "O", "O", "O", "O", "O", "O", "O", "O", "O", "O", "O", "O", "O", "O", "O", "O", "O", "O", "O", "O", "O", "O", "O", "O", "O", "O", "O", "O", "Sn", "Sn", "Sn", "Sn", "Sn", "Sn", "Sn", "Sn", "Sn", "Sn", "Sn", "Sn", "Sn", "Ba", "Ba", "Ba", "Ca", "Ca", "Ca", "Ba", "Ba", "Ba", "Ba", "Ca", "Ca", "Ca"], "cell": [[5.717, 0.0, 0.0], [0.0, 5.717, 0.0], [0.0, 0.0, 47.781922]], "positions": [[1.42646, 1.431757, 47.535824], [1.42646, 1.431757, 7.49578], [1.42646, 1.431757, 15.237658], [4.28496, 1.426743, 7.987976], [4.28496, 1.426743, 15.729854], [1.43204, 4.290257, 47.535824], [1.43204, 4.290257, 7.49578], [1.43204, 4.290257, 15.237658], [4.29054, 4.285243, 7.987976], [4.29054, 4.285243, 15.729854], [0.372445, 0.00084, 1.93547], [0.372445, 0.00084, 9.677348], [0.372445, 0.00084, 17.419226], [2.486055, 2.85934, 1.93547], [2.486055, 2.85934, 9.677348], [2.486055, 2.85934, 17.419226], [1.42646, 1.431757, 4.117037], [1.42646, 1.431757, 11.858915], [1.42646, 1.431757, 19.600793], [4.28496, 1.426743, 3.624841], [4.28496, 1.426743, 11.366719], [4.28496, 1.426743, 19.108597], [1.43204, 4.290257, 4.117037], [1.43204, 4.290257, 11.858915], [1.43204, 4.290257, 19.600793], [4.29054, 4.285243, 3.624841], [4.29054, 4.285243, 11.366719], [4.29054, 4.285243, 19.108597], [5.344555, 5.71616, 5.806409], [5.344555, 5.71616, 13.548287], [3.230945, 2.85766, 5.806409], [3.230945, 2.85766, 13.548287], [3.230945, 2.85766, 21.290165], [-0.0, -0.0, -0.0], [-0.0, -0.0, 7.741878], [-0.0, -0.0, 15.483756], [2.8585, 2.8585, 7.741878], [2.8585, 2.8585, 15.483756], [-0.0, -0.0, 3.870939], [-0.0, -0.0, 11.612817], [-0.0, -0.0, 19.354695], [2.8585, 2.8585, 3.870939], [2.8585, 2.8585, 11.612817], [2.8585, 2.8585, 19.354695], [2.888024, 5.716196, 1.93547], [2.888024, 5.716196, 9.677348], [2.888024, 5.716196, 17.419226], [5.687476, 2.857696, 1.93547], [5.687476, 2.857696, 9.677348], [5.687476, 2.857696, 17.419226], [2.828976, 0.000804, 5.806409], [2.828976, 0.000804, 13.548287], [0.029524, 2.859304, 5.806409], [0.029524, 2.859304, 13.548287], [0.029524, 2.859304, 21.290165], [1.188573, 1.669909, 22.960241], [1.188573, 1.669909, 31.111551], [1.188573, 1.669909, 39.262861], [4.117809, 1.259318, 23.329439], [4.117809, 1.259318, 31.480749], [4.117809, 1.259318, 39.632059], [4.117809, 1.259318, 0.001447], [1.599191, 4.457682, 23.326546], [1.599191, 4.457682, 31.477856], [1.599191, 4.457682, 39.629166], [4.528427, 4.047091, 23.695744], [4.528427, 4.047091, 31.847054], [4.528427, 4.047091, 39.998364], [4.528427, 4.047091, 0.367752], [0.172769, 0.368871, 25.36582], [0.172769, 0.368871, 33.51713], [0.172769, 0.368871, 41.66844], [2.488313, 2.687357, 25.36582], [2.488313, 2.687357, 33.51713], [2.488313, 2.687357, 41.66844], [1.188573, 1.669909, 27.771399], [1.188573, 1.669909, 35.922709], [1.188573, 1.669909, 44.074019], [4.117809, 1.259318, 27.402201], [4.117809, 1.259318, 35.553511], [4.117809, 1.259318, 43.704821], [1.599191, 4.457682, 27.405094], [1.599191, 4.457682, 35.556404], [1.599191, 4.457682, 43.707714], [4.528427, 4.047091, 27.035896], [4.528427, 4.047091, 35.187206], [4.528427, 4.047091, 43.338516], [5.544231, 5.348129, 21.290165], [5.544231, 5.348129, 29.441475], [5.544231, 5.348129, 37.592785], [5.544231, 5.348129, 45.744095], [3.228687, 3.029643, 29.441475], [3.228687, 3.029643, 37.592785], [3.228687, 3.029643, 45.744095], [-0.0, -0.0, 23.327992], [-0.0, -0.0, 31.479302], [-0.0, -0.0, 39.630612], [2.8585, 2.8585, 23.327992], [2.8585, 2.8585, 31.479302], [2.8585, 2.8585, 39.630612], [2.8585, 2.8585, -0.0], [-0.0, -0.0, 27.403647], [-0.0, -0.0, 35.554957], [-0.0, -0.0, 43.706267], [2.8585, 2.8585, 27.403647], [2.8585, 2.8585, 35.554957], [2.8585, 2.8585, 43.706267], [2.915567, 5.659319, 25.36582], [2.915567, 5.659319, 33.51713], [2.915567, 5.659319, 41.66844], [0.082565, 2.774778, 25.36582], [0.082565, 2.774778, 33.51713], [0.082565, 2.774778, 41.66844], [2.801433, 0.057681, 21.290165], [2.801433, 0.057681, 29.441475], [2.801433, 0.057681, 37.592785], [2.801433, 0.057681, 45.744095], [5.634435, 2.942222, 29.441475], [5.634435, 2.942222, 37.592785], [5.634435, 2.942222, 45.744095]]}, "structure_after_relaxing_A": {"symbols": ["O", "O", "O", "O", "O", "O", "O", "O", "O", "O", "O", "O", "O", "O", "O", "O", "O", "O", "O", "O", "O", "O", "O", "O", "O", "O", "O", "O", "O", "O", "O", "O", "O", "Nb", "Nb", "Nb", "Nb", "Nb", "Nb", "Nb", "Nb", "Nb", "Nb", "Nb", "Ag", "Ag", "Ag", "Ag", "Ag", "Ag", "Ag", "Ag", "Ag", "Ag", "Ag", "O", "O", "O", "O", "O", "O", "O", "O", "O", "O", "O", "O", "O", "O", "O", "O", "O", "O", "O", "O", "O", "O", "O", "O", "O", "O", "O", "O", "O", "O", "O", "O", "O", "O", "O", "O", "O", "O", "O", "Sn", "Sn", "Sn", "Sn", "Sn", "Sn", "Sn", "Sn", "Sn", "Sn", "Sn", "Sn", "Sn", "Ba", "Ba", "Ba", "Ca", "Ca", "Ca", "Ba", "Ba", "Ba", "Ba", "Ca", "Ca", "Ca"], "cell": [[5.717, 0.0, 0.0], [0.0, 5.717, 0.0], [0.0, 0.0, 47.781922]], "positions": [[1.275643, 1.459068, 47.401281], [1.42646, 1.431757, 7.49578], [1.587624, 1.265963, 15.197463], [4.28496, 1.426743, 7.987976], [4.537984, 1.65781, 15.700591], [1.35464, 4.253806, 47.500505], [1.43204, 4.290257, 7.49578], [1.277433, 4.124764, 15.241651], [4.29054, 4.285243, 7.987976], [4.055684, 4.502984, 15.722526], [0.407325, -0.011676, 1.937716], [0.372445, 0.00084, 9.677348], [0.308632, -0.07804, 17.383961], [2.458052, 2.691034, 1.997033], [2.486055, 2.85934, 9.677348], [2.563532, 2.668563, 17.366919], [1.562843, 1.306463, 4.193648], [1.42646, 1.431757, 11.858915], [1.343386, 1.436579, 19.541318], [4.50902, 1.611109, 3.632581], [4.28496, 1.426743, 11.366719], [4.214946, 1.282985, 19.202984], [1.319695, 4.18567, 4.139207], [1.43204, 4.290257, 11.858915], [1.501263, 4.287557, 19.416589], [4.115104, 4.461124, 3.584973], [4.29054, 4.285243, 11.366719], [4.287649, 4.207004, 19.074615], [5.333839, 5.703686, 5.805573], [5.344555, 5.71616, 13.548287], [3.235216, 2.870148, 5.804866], [3.230945, 2.85766, 13.548287], [3.130024, 2.911223, 21.252294], [-0.004203, -0.012943, 0.039828], [0.0, 0.0, 7.741878], [0.033073, 0.264755, 15.459979], [2.8585, 2.8585, 7.741878], [2.83622, 3.113675, 15.465868], [0.053803, 0.265704, 3.899778], [0.0, 0.0, 11.612817], [0.00141, 0.143674, 19.323045], [2.836453, 3.124591, 3.858602], [2.8585, 2.8585, 11.612817], [2.863109, 3.006045, 19.303024], [2.908245, 5.836957, 1.953434], [2.888024, 5.716196, 9.677348], [2.871498, 5.865705, 17.352504], [5.678165, 2.9632, 1.903387], [5.687476, 2.857696, 9.677348], [5.708337, 3.023447, 17.396728], [2.8747, 0.059067, 5.864811], [2.828976, 0.000804, 13.548287], [-0.010167, 2.931663, 5.848373], [0.029524, 2.859304, 13.548287], [-0.022266, 2.918424, 21.493762], [1.240531, 1.604702, 23.047296], [1.188573, 1.669909, 31.111551], [1.17826, 1.661309, 39.275502], [4.121886, 1.244043, 23.404531], [4.117809, 1.259318, 31.480749], [4.109692, 1.244767, 39.678967], [4.251225, 1.315732, 0.108326], [1.621389, 4.460048, 23.314406], [1.599191, 4.457682, 31.477856], [1.602046, 4.452241, 39.603674], [4.490332, 4.075241, 23.719765], [4.528427, 4.047091, 31.847054], [4.525911, 4.029641, 40.009214], [4.314976, 4.271919, 0.221148], [0.179923, 0.327886, 25.386694], [0.172769, 0.368871, 33.51713], [0.201408, 0.316165, 41.681727], [2.475337, 2.702975, 25.383968], [2.488313, 2.687357, 33.51713], [2.458096, 2.715136, 41.686849], [1.190983, 1.653042, 27.774353], [1.188573, 1.669909, 35.922709], [1.189523, 1.66029, 44.08633], [4.124398, 1.256702, 27.39867], [4.117809, 1.259318, 35.553511], [4.109562, 1.234849, 43.635396], [1.593969, 4.441814, 27.451481], [1.599191, 4.457682, 35.556404], [1.590554, 4.430316, 43.840913], [4.529302, 4.031138, 27.052433], [4.528427, 4.047091, 35.187206], [4.53477, 4.031866, 43.38554], [5.553201, 5.480402, 21.244714], [5.533715, 5.347386, 29.450313], [5.544231, 5.348129, 37.592785], [5.49296, 5.482038, 45.778046], [3.233736, 3.020045, 29.44805], [3.228687, 3.029643, 37.592785], [3.290248, 2.921626, 45.769112], [0.004821, -0.020933, 23.349258], [0.0, 0.0, 31.479302], [-0.00322, -0.018177, 39.636544], [2.863986, 2.843919, 23.349449], [2.8585, 2.8585, 31.479302], [2.848757, 2.848243, 39.638589], [2.826345, 2.844667, 0.01353], [-0.002948, -0.016917, 27.417215], [0.0, 0.0, 35.554957], [0.003667, -0.001934, 43.725974], [2.855623, 2.850293, 27.416058], [2.8585, 2.8585, 35.554957], [2.865374, 2.833642, 43.729687], [2.899454, 5.649935, 25.393197], [2.915567, 5.659319, 33.51713], [2.901906, 5.624863, 41.686617], [0.062274, 2.730902, 25.375067], [0.082565, 2.774778, 33.51713], [0.048993, 2.726815, 41.684789], [2.840609, 0.058051, 21.338259], [2.803529, 0.055636, 29.449305], [2.801433, 0.057681, 37.592785], [2.849967, 0.022829, 45.788758], [5.638206, 2.94127, 29.433016], [5.634435, 2.942222, 37.592785], [5.712541, 2.996214, 45.761408]]}}, "run_times": ["r²SCAN relaxation of a strained layer in the DFT code, 4 runs (20 atoms): 44 to 105 s each on 16 vCPUs (AMD EPYC).", "r²SCAN bands and permittivity of a strained layer in the DFT code, 2 runs (20 atoms): 118 to 231 s each on 16 vCPUs (AMD EPYC, Intel Xeon).", "r²SCAN, HSE06, dielectric-dependent hybrid and spin–orbit levels of a strained layer in the DFT code, 2 runs (20 atoms): 132 to 137 s each on 16 vCPUs (AMD EPYC, Intel Xeon).", "r²SCAN relaxation of the superlattice (120 atoms): 263 s on 16 vCPUs (Intel Xeon)."]}